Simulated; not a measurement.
{"formula": "Ti2PtSi2", "space_group": "Immm", "property": "band gap", "method": {"name": "HSE06, without phonons or spin–orbit coupling", "program": "dft", "known_error": "In our tests HSE06 closed several narrow gaps, of up to 0.3 eV, and an optical one of 0.75 eV. A zero can also be false where the real crystal has a lower symmetry."}, "values": {"band_gap_eV": 0.0, "band_gap_with_spin_orbit_eV": null}, "structure": {"cell": {"a": 3.751, "b": 5.222, "c": 7.626}, "sites": [["Ti", "4i", 0, 0, 0.3003], ["Pt", "2b", 0, 0.5, 0.5], ["Si", "4g", 0, 0.2811, 0]], "relaxed_in": "r²SCAN", "starting_structure": "a calculated one from the Alexandria database"}, "ground_state": {"method": "r²SCAN", "program": "dft", "energy_above_hull_meV_per_atom": 83, "band_gap_eV": 0.0, "band_gap_with_spin_orbit_eV": 0.0, "magnetic_order": "none"}, "notes_on_the_results": {"notes": ["HSE06 with spin–orbit coupling wasn't run, since so plain a metal would have no gap with it either.", "The remaining notes are on the crystal's structure and ground state.", "Another structure of this formula, one from Alexandria in space group P4/mbm, lies 62 meV per atom below the crystal."]}, "run_times": {"this_property": ["HSE06 single point with band energies (5 atoms, 7×7×7 k-mesh, bands at 11 k-points): 9 s on 16 vCPUs (AMD EPYC)."]}}